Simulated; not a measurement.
{"formula": "PbSe0.489S0.511", "space_group": "Fm-3m", "property": "random alloy", "of": {"alloy": "PbSe1-xSx", "x": 0.511}, "method": {"name": "r²SCAN+rVV10 on a special quasirandom cell of 90 atoms, at 0 K and without the entropy of mixing; the gap is HSE06's without spin–orbit coupling, self-consistent on one k-point, plus what a dense mesh adds in the end members, and with degenerate band edges averaged", "program": "The DFT code, and icet 4.0 for the arrangement", "known_error": "In our tests on 56 compounds of Tl, Pb or Bi, HSE06 without spin–orbit coupling missed the measured gap by 0.5 eV on average, and was usually too wide; in 15 alloys, mostly of tetrahedral semiconductors, its bowing was 0.2 eV off on average."}, "notes": ["The distances are means over each shared site's 6 nearest atoms.", "Our list of phases has no other structure of this formula, so none was compared."], "values": {"band_gap_eV": 0.77, "band_gap_with_spin_orbit_eV": null, "gap_type": "direct", "valence_top_at": "L", "conduction_bottom_at": "L", "bowing_at_this_x_eV": -0.02, "end_members_gaps_in_this_structure_eV": {"PbSe": 0.72, "PbS": 0.8}, "mixing_energy_meV_per_atom": 5.7, "interaction_parameter_eV_per_shared_site": 0.046, "formation_energy_eV_per_atom": -0.664, "density_g_per_cm3": 7.9, "volume_Å3_per_atom": 27.55, "volume_above_vegards_law_percent": 0.1, "mean_nearest_neighbour_distances_Å": {"Pb–Se": 3.05, "Pb–S": 2.99}}, "structure": {"cell": {"a": 6.04}, "sites": [["Pb", "4a", 0, 0, 0], [{"Se": 0.489, "S": 0.511}, "4b", 0.5, 0.5, 0.5]], "relaxed_in": "r²SCAN+rVV10", "starting_structure": "one between the relaxed PbSe and PbS, both begun in the structure of PbSe, which is a measured one from the Crystallography Open Database"}, "ground_state": {"method": "r²SCAN+rVV10", "program": "dft", "energy_above_hull_meV_per_atom": 6}, "notes_on_the_results": {"notes": ["The gap with spin–orbit coupling has no value, since the coupling may have inverted r²SCAN+rVV10's bands, whose gap is 0.58 eV without it. Taken as it stands, the coupling's change of −0.50 eV would give 0.27 eV.", "The structure is the supercell's average, in PbSe's symmetry, and the atoms lie up to 0.11 Å from its sites. A learned potential took the relaxation's first steps, and DFT finished it.", "The formation energy is relative to fcc Pb, orthorhombic S₈ and trigonal Se."]}, "run_times": {"this_property": ["r²SCAN+rVV10 single point, 6 runs (2 atoms): from 2 s (6×6×6 k-mesh) to 7 s (360 k-points) on 4 vCPUs, summing to 27 s.", "r²SCAN+rVV10 relaxation, 3 runs (2 atoms): from 7 s (7×7×7 k-mesh, 4 steps) to 11 s (7×7×7 k-mesh, 5 steps) on 4 vCPUs (Intel Xeon), summing to 26 s.", "r²SCAN+rVV10 relaxation (90 atoms, 2×2×2 k-mesh, 4 steps): 17 min on 16 vCPUs (AMD EPYC).", "r²SCAN+rVV10 single point with band energies, 6 runs (2 atoms): from 2 s (7×7×7 k-mesh, bands at 3 k-points) to 4 s (45 k-points, bands at 1 k-point) on 4 vCPUs, summing to 16 s.", "r²SCAN+rVV10 single point with band energies (90 atoms, 1 k-point, bands at 4 k-points): 4.3 min on 16 vCPUs (Intel Xeon).", "r²SCAN+rVV10+SOC single point with band energies, 3 runs (2 atoms): from 7 s (6×6×6 k-mesh, bands at 6 k-points) to 10 s (45 k-points, bands at 1 k-point) on 4 vCPUs, summing to 25 s.", "r²SCAN+rVV10+SOC single point with band energies (90 atoms, 1 k-point, bands at 1 k-point): 17 min on 32 vCPUs (AMD EPYC).", "The learned potential PET-MAD, first guess at the structure, which DFT may not use (2 atoms): 10 s on 4 vCPUs (AMD EPYC).", "The learned potential PET-MAD, relaxations of the shaken end members, with the choice of their supercell (90 atoms): 30 s on 4 vCPUs (Intel Xeon).", "HSE06 single point with band energies, 4 runs (2 atoms, bands at 1 k-point): from 5 s (6×6×6 k-mesh) to 23 s (45 k-points) on 16 vCPUs, summing to 42 s.", "icet and the learned potential PET-MAD, search for a special quasirandom structure, and its relaxation to start DFT from (90 atoms): 37 s on 4 vCPUs (AMD EPYC).", "HSE06 single point with unfolded bands (90 atoms, 1 k-point, bands at 1 k-point): 10 min on 32 vCPUs (AMD EPYC).", "Together these used 21 vCPU-hours.", "Of these, the runs added for a random alloy's supercell used 21 vCPU-hours.", "Its runs, timed or not, include those on its pure end members."]}}